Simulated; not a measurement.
{"formula": "Ag3RhF8", "space_group": "C222", "property": "electronic permittivity and Born charges", "method": {"name": "HSE06 perturbation theory, with the ions held, on the structure from r²SCAN, in its magnetic order and averaged over that order's domains", "program": "dft", "known_error": "In our tests of HSE06 on 15 magnetic insulators, beside four in which it gave no value or didn't finish, the electronic permittivity was typically 6% from the measured one, and no crystal's mean error was much over 10%, except in two compounds of Eu, whose values were 20 and 51% too high, but no tested crystal had a moment on a 4d or 5d metal."}, "notes": ["HSE06, or a U, can also open a gap in a crystal that is really a metal, and an insulator's response then doesn't apply to it.", "The structure's stability wasn't tested in HSE06.", "The remaining notes are on the crystal's structure and ground state.", "Without a U, r²SCAN can turn an insulating oxide or halide with moments into a metal.", "r²SCAN can give a metal moments that are too large, or that the real one lacks, and can choose the wrong order."], "caution": "Some of these results are doubtful; see the notes after them.", "structure": {"cell": {"a": 5.537, "b": 10.596, "c": 6.777}, "sites": [["Ag", "2a", 0, 0, 0], ["Ag", "4k", 0.25, 0.25, 0.7527], ["Rh", "2d", 0, 0, 0.5], ["F", "4g", 0, 0.1983, 0], ["F", "4h", 0, 0.1849, 0.5], ["F", "8l", 0.2356, 0.0053, 0.7112]], "relaxed_in": "r²SCAN", "starting_structure": "a calculated one from the Alexandria database"}, "values": {"electronic_permittivity": null, "refractive_index": null, "principal_refractive_indices": null, "birefringence": null, "reflectance_below_the_gap": null, "electronic_polarisability_Å3_per_formula_unit": null, "electronic_permittivity_tensor": null, "born_charges_e": null}, "ground_state": {"method": "r²SCAN", "program": "dft", "energy_above_hull_meV_per_atom": 42, "magnetic_order": "antiferromagnetic", "kind_of_order_is_decided_in_this_method": false}, "notes_on_the_results": {"notes": ["The numbers that follow are only as calculated, and are too unsure to count as results. The response to a field didn't converge with the k-points of our usual mesh, and a run on a finer one gave no result.", "Electronic permittivity ε∞, with the ions held: 12.18 along a, 8.61 along b and 16.26 along c, with a mean of 12.35. Well below the gap and above the vibrations, the mean gives a refractive index of 3.514, and the birefringence is 1.098.", "Born charges in e, as means over directions: Ag1 +2.50 (principal values +1.31, +3.05 and +3.14), Ag2 +1.96 (principal values +0.90, +2.10 and +2.89), Rh +0.91 (principal values +0.11, +1.27 and +1.37), F1 −1.34 (principal values −1.99, −1.77 and −0.27), F2 −0.59 (principal values −1.31, −0.36 and −0.11), F3 −0.87 (principal values −1.50, −0.79 and −0.31).", "The crystal has no gap in r²SCAN, and a separate run found one of 0.41 eV in HSE06.", "Where the gap without exact exchange is narrow or closed, as it is here, HSE06's electronic permittivity can be far off.", "The remaining notes are on the crystal's structure and ground state.", "The magnetic order is undecided, since the lowest states are too close to rank with confidence.", "In its magnetic order, a distortion strains the crystal by up to 0.9% and shifts atoms by up to 0.05 Å, which is averaged out in the structure that is given."]}, "run_times": {"this_property": ["HSE06 single point (24 atoms, 24 k-points, spin-polarised): 1.8 min on 16 vCPUs (AMD EPYC).", "HSE06 DFPT permittivity and Born charges with their ground state (24 atoms, 24 k-points, spin-polarised): 2.1 h on 32 vCPUs (AMD EPYC).", "PBEsol+U single point, 4 runs (24 atoms, spin-polarised): from 16 s (12 k-points, light settings) to 42 s (24 k-points) on 4 vCPUs (AMD EPYC), summing to 1.9 min.", "PBEsol+U single point (24 atoms, 256 k-points, spin-polarised): 65 s on 16 vCPUs (AMD EPYC).", "PBEsol+U search for the lowest filling of the orbitals, 2 runs (24 atoms, 12 k-points, spin-polarised, light settings): 20 s each on 4 vCPUs (AMD EPYC).", "PBEsol+U single point with band energies (24 atoms, 256 k-points, bands at 186 k-points, spin-polarised): 2.7 min on 16 vCPUs (AMD EPYC).", "HSE06 DFPT permittivity and Born charges with their ground state, unfinished (24 atoms, 90 k-points, spin-polarised): 14 h on 32 vCPUs (AMD EPYC).", "Together these used 523 vCPU-hours."]}}